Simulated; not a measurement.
{"material": "amorphous Ge₃₂Sb₁₅Te₅₃", "nominal_atomic_percent": {"Ge": 32.0, "Sb": 15.0, "Te": 53.0}, "how_its_cells_were_made": "A learned potential (a NEP) cooled 6 melts of about 100 atoms (starting temperature 1200 K) at 0.7 to 2.1 K/ps, under 0.3 GPa, and another, PET-MAD, annealed them. VASP, in r²SCAN+rVV10 without spin, then relaxed each glass's atoms and volume at 0 K. The melts were cooled under a load, which was chosen to bring six trial glasses near their measured densities. So fast a quench leaves more disorder than a real glass has, and the composition may really crystallise or unmix.", "cell": "Number 4 of 6. One cell's values scatter about the glass's.", "atoms_in_the_cell": {"Ge": 32, "Sb": 16, "Te": 54}, "structure": {"method": "A learned potential's quench, last relaxed in r²SCAN+rVV10 by our DFT code.", "cubic_cell_side_angstrom": 14.805, "positions_angstrom": {"Ge": [[4.57, 12.63, 9.32], [5.57, 13.1, 4.93], [13.62, 4.67, 3.41], [7.19, 9.95, 4.08], [8.05, 1.57, 9.52], [14.8, 14.16, 2.23], [2.2, 2.43, 2.24], [11.78, 2.86, 3.62], [8.52, 2.27, 13.5], [0.71, 0.38, 9.06], [12.79, 2.64, 12.13], [5.85, 6.64, 1.41], [11.62, 1.46, 8.82], [10.14, 7.34, 2.59], [13.71, 6.58, 1.61], [14.19, 8.41, 5.09], [14.7, 10.29, 1.46], [11.24, 4.87, 7.08], [8.47, 5.86, 3.93], [3.21, 12.37, 4.2], [2.15, 12.64, 6.39], [1.66, 3.97, 12.84], [10.82, 12.75, 13.0], [0.62, 4.4, 5.35], [7.52, 5.2, 8.6], [4.82, 1.63, 13.03], [12.68, 4.96, 13.23], [5.45, 9.93, 12.92], [4.02, 10.83, 1.37], [11.36, 11.65, 1.77], [12.94, 1.18, 4.97], [4.43, 4.01, 9.25]], "Sb": [[0.04, 11.13, 9.08], [5.26, 5.62, 13.0], [8.2, 9.54, 12.73], [11.66, 13.62, 5.27], [10.06, 8.77, 8.81], [7.21, 13.55, 12.63], [1.55, 0.34, 13.84], [10.06, 10.98, 6.98], [6.21, 8.64, 9.11], [14.71, 12.91, 12.78], [8.69, 5.07, 14.35], [13.61, 8.79, 12.76], [13.21, 6.34, 9.47], [9.59, 13.96, 3.23], [4.51, 3.72, 5.27], [10.23, 12.62, 9.44]], "Te": [[4.69, 12.36, 13.57], [0.12, 6.23, 14.09], [3.13, 5.7, 11.16], [11.45, 6.81, 11.77], [10.36, 3.59, 9.67], [14.57, 13.36, 7.11], [8.11, 7.93, 0.51], [6.78, 2.83, 7.43], [12.65, 13.48, 14.78], [11.25, 5.03, 0.69], [3.33, 9.86, 3.9], [6.51, 11.06, 6.39], [2.66, 13.46, 1.91], [6.19, 7.48, 4.05], [0.69, 0.92, 4.34], [2.13, 10.21, 7.37], [2.3, 1.68, 11.42], [5.71, 0.06, 10.46], [4.1, 9.56, 10.69], [6.59, 3.3, 11.65], [13.6, 12.08, 3.61], [9.78, 0.39, 11.93], [0.66, 6.66, 6.73], [4.02, 14.32, 7.18], [4.4, 1.52, 3.5], [12.15, 6.56, 4.61], [2.5, 4.88, 3.48], [12.28, 9.19, 0.86], [9.64, 0.09, 7.62], [9.82, 3.34, 5.29], [7.75, 11.44, 10.29], [7.42, 0.25, 4.84], [3.8, 3.7, 14.72], [14.56, 4.0, 10.46], [10.57, 1.39, 1.82], [5.11, 6.27, 7.79], [12.49, 9.53, 7.4], [1.98, 12.99, 10.42], [1.21, 10.49, 13.7], [7.52, 4.17, 1.96], [13.13, 14.69, 10.37], [7.46, 7.09, 11.08], [13.46, 2.45, 7.21], [9.09, 6.76, 6.92], [6.87, 0.68, 0.05], [6.46, 11.77, 2.32], [8.98, 11.78, 14.63], [4.12, 8.37, 14.59], [9.8, 9.67, 3.9], [0.4, 8.17, 10.37], [0.91, 8.01, 2.63], [11.92, 10.82, 11.46], [2.53, 3.24, 7.27], [14.38, 2.26, 14.4]]}}, "density": {"method": "The volume that VASP's r²SCAN+rVV10 gave after the learned potential's quench.", "known_error": "It was about 4% under the measured density in 32 chalcogenide glasses and films.", "g_per_cm3": 5.71}, "thermal_conductivity": {"method": "Calculated by the harmonic theory of Allen and Feldman, in r²SCAN+rVV10 without spin, by our plane-wave PAW DFT code. That relaxed the cell's atoms again at its volume, to 0.003 eV/Å, and found its force constants by perturbation theory, at 300 eV and Γ. They were interpolated to 4×4×4 wavevectors. The long-ranged forces of the Born charges are left out in this cell, where the filled and empty levels at that k-point, which may be a defect's, lie within 0.5 eV, and the levels there are smeared by 0.05 eV. A mode's diffusivity sums its couplings to the others by the heat flux, and we gave that sum's delta function a Gaussian's standard deviation of 0.29 meV, which is four spacings of the lower half of the modes. The modes have Bose–Einstein statistics, and the structure is frozen at every temperature. Anharmonicity, the long free paths of sound waves, any electrons' heat and a film's interfaces are left out.", "known_error": "It usually reads low, and it failed its check on changes. For about 35 chalcogenide glasses and films at room temperature, it gave a median of about 0.75 of the measured value, and 0.6 to 1.15 for eight in ten. Most bulk selenides read about 0.7, as did Ge₂Sb₂Te₅, the best-measured film, while one laboratory's films and two Te-rich glasses mostly read high. It followed the changes among bulk Ge–Ga–Se glasses, but among like tellurides it did worse than assuming none. Other temperatures are unchecked, and many such glasses soften or crystallise below 600 K.", "at_300_k_w_per_m_k": 0.176, "along_x_y_and_z_at_300_k_w_per_m_k": [0.167, 0.188, 0.175], "by_temperature_w_per_m_k": {"100 K": 0.164, "150 K": 0.172, "200 K": 0.174, "250 K": 0.176, "300 K": 0.176, "400 K": 0.177, "500 K": 0.178, "600 K": 0.178}}, "notes_on_the_results": {"remarks": ["4 of the 6 melts showed Bragg peaks at first, and ended amorphous only when cooled again, faster."]}, "run_times": ["r²SCAN+rVV10 relaxation, perturbation theory and Allen–Feldman sums in our DFT code (102 atoms): 2,835 s on 16 vCPUs (AMD EPYC)."]}